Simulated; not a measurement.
{"formula": "HgCdTe2", "space_group": "P-4m2", "property": "Seebeck coefficient against doping and temperature", "of": {"carriers": "holes"}, "method": {"name": "Boltzmann equation at a constant relaxation time, on HSE06's bands with spin–orbit coupling, as our own script fitted them to its levels and r²SCAN's", "program": "The DFT code and BoltzTraP2 26.3.1", "known_error": "In our tests on five undoped semimetals at 300 K, it had the wrong sign in two, and missed the measured coefficients by 8 to 79 μV/K, while it gave another, Fe₂VAl, a false gap of about 1 eV. In later tests with the DFT code on ScAs and WSi₂, whose bands overlap by over 1 eV, it had the right signs, and missed their small coefficients by up to 7 μV/K. In our tests on 16 doped crystals with gaps under 1 eV in r²SCAN, it missed 66 measured coefficients by 20 μV/K in the median, and nine in ten by under 70."}, "notes": ["BoltzTraP2 interpolated the bands from 119 k-points that symmetry leaves distinct, and misses further points near the edges by about 1 meV.", "The undoped values hang on the gap, and the coefficient above all on the assumption that electrons and holes have the same relaxation time. At 300 and 600 K they hold only for a perfect crystal, since a real one's defects can outnumber so few carriers. At 300 K the coefficient can be tens of μV/K off, since the sums count no state over 18 kT from the Fermi level.", "Each mass is that of one parabolic band with as many holes and the same conductivity or Seebeck coefficient. Those are of the holes alone, and count the undoped crystal's own among them.", "The values without an axis are for grains of all orientations side by side.", "While one sign of carrier conducts, the coefficient depends on how the relaxation time changes with energy, and not on its length. The second set of values has scattering in proportion to the density of states, which in doped crystals missed measurements by more, nearly always falling short, and sometimes had the wrong sign.", "Doping only moves the Fermi level in the static crystal's bands, which is crude at 10²¹ per cm³. Phonon drag and polarons are left out, and whether the crystal can be so doped or so heated isn't calculated.", "The remaining notes are on the crystal's structure and ground state.", "The ground state's two gaps alone don't show whether spin–orbit coupling has inverted the bands.", "With spin–orbit coupling a gap in r²SCAN+rVV10 is usually too narrow, unless the bands are inverted, so it needn't be nearer the real one than the gap without."], "caution": "Some of these results are doubtful; see the notes after them.", "values": {"net_doping_per_cm3": [1e+18, 1e+19, 1e+20, 1e+21], "seebeck_coefficient_microvolt_per_K": {"300 K": [443, 250, 92, 27], "600 K": [485, 341, 160, 54], "900 K": [-16, 371, 210, 81]}, "seebeck_coefficient_with_scattering_by_density_of_states_microvolt_per_K": {"300 K": [388, 200, 58, 8], "600 K": [-250, 262, 111, 18], "900 K": [-273, -128, 141, 30]}, "seebeck_coefficient_by_axis_microvolt_per_K": {"a": {"300 K": [444, 251, 92, 27], "600 K": [485, 341, 160, 54], "900 K": [-17, 371, 211, 81]}, "c": {"300 K": [443, 250, 92, 26], "600 K": [485, 340, 160, 54], "900 K": [-14, 371, 210, 82]}}, "conductivity_over_relaxation_time_1e18_per_ohm_m_s": {"300 K": [0.06, 0.6, 5.7, 44], "600 K": [0.06, 0.57, 5.5, 44], "900 K": [0.19, 0.55, 5.2, 43]}, "conductivity_over_relaxation_time_by_axis_1e18_per_ohm_m_s": {"a": {"300 K": [0.06, 0.6, 5.7, 44], "600 K": [0.06, 0.57, 5.5, 44], "900 K": [0.19, 0.56, 5.2, 43]}, "c": {"300 K": [0.06, 0.59, 5.6, 43], "600 K": [0.059, 0.56, 5.4, 43], "900 K": [0.19, 0.55, 5.1, 42]}}, "undoped_seebeck_coefficient_microvolt_per_K": {"300 K": -589, "600 K": -286, "900 K": -187}, "undoped_seebeck_coefficient_with_scattering_by_density_of_states_microvolt_per_K": {"300 K": -720, "600 K": -345, "900 K": -225}, "undoped_seebeck_coefficient_by_axis_microvolt_per_K": {"a": {"300 K": -590, "600 K": -286, "900 K": -188}, "c": {"300 K": -586, "600 K": -284, "900 K": -186}}, "undoped_conductivity_over_relaxation_time_1e18_per_ohm_m_s": {"300 K": 0.00019, "600 K": 0.038, "900 K": 0.27}, "undoped_conductivity_over_relaxation_time_by_axis_1e18_per_ohm_m_s": {"a": {"300 K": 0.0002, "600 K": 0.039, "900 K": 0.27}, "c": {"300 K": 0.00019, "600 K": 0.037, "900 K": 0.26}}, "undoped_carriers_of_each_sign_per_cm3": {"300 K": 310000000000000.0, "600 K": 7.6e+16, "900 K": 6.4e+17}, "fermi_level_below_the_valence_band_top_eV": {"300 K": [-0.07, 0.0, 0.11, 0.43], "600 K": [-0.19, -0.07, 0.08, 0.42], "900 K": [-0.32, -0.16, 0.05, 0.41]}, "conductivity_mass_in_electron_masses": {"300 K": [0.47, 0.47, 0.49, 0.64], "600 K": [0.5, 0.5, 0.52, 0.65], "900 K": [0.52, 0.53, 0.54, 0.66]}, "seebeck_mass_in_electron_masses": {"300 K": [0.68, 0.68, 0.71, 0.9], "600 K": [0.7, 0.71, 0.72, 0.92], "900 K": [0.74, 0.74, 0.76, 0.94]}, "highest_power_factor_over_relaxation_time_1e10_W_per_m_K2_s": {"300 K": 5.1, "600 K": 14, "900 K": 28}, "doping_at_that_power_factor_per_cm3": {"300 K": 5e+19, "600 K": 2e+20, "900 K": 1e+21}, "seebeck_coefficient_at_that_power_factor_microvolt_per_K": {"300 K": 130, "600 K": 130, "900 K": 81}, "with_a_coefficient_of_at_least_100_microvolt_per_K": {"highest_power_factor_over_relaxation_time_1e10_W_per_m_K2_s": {"900 K": 28}, "doping_at_that_power_factor_per_cm3": {"900 K": 6e+20}, "seebeck_coefficient_at_that_power_factor_microvolt_per_K": {"900 K": 100}}, "gap_of_these_bands_eV": 0.45}, "structure": {"cell": {"a": 4.615, "c": 6.511}, "sites": [["Hg", "1a", 0, 0, 0], ["Cd", "1c", 0.5, 0.5, 0.5], ["Te", "2g", 0, 0.5, 0.2511]], "relaxed_in": "r²SCAN+rVV10", "starting_structure": "an ordered model of a disordered alloy, made by putting other elements into a structure from the Materials Project or the Crystallography Open Database and relaxing it with the learned potential PET-OMat"}, "ground_state": {"method": "r²SCAN+rVV10", "program": "dft", "energy_above_hull_meV_per_atom": 5, "magnetic_order": "none"}, "notes_on_the_results": {"notes": ["The bands are r²SCAN's, corrected by a fit to HSE06's own levels at 58 k-points. Near the edges the fit misses a point that is left out of it by about 5 meV, on average.", "The bands have a gap of 0.45 eV, against a gap of 0.09 eV in r²SCAN with spin–orbit coupling.", "Within 0.3 eV of their top, the valence bands have maxima at Γ (one valley, shared by 2 bands).", "The undoped crystal's own electrons and holes change the coefficient by 10 μV/K or more up to 10¹⁸ per cm³ at 600 K and up to 10¹⁹ at 900 K, and the second set's often at heavier doping and lower temperature too. Those values, of which some even have their sign reversed, hang on the gap, and on giving electrons and holes the same relaxation time.", "The highest power factor is sought among the dopings of 10¹⁷ to 10²¹ per cm³ that give the coefficient the carriers' own sign, and leave the Fermi level within 0.5 eV of the gap. At 900 K it is still rising at one of those limits. At 900 K its coefficient is under 100 μV/K in size, so the carriers' own conduction of heat would leave a poor thermoelectric.", "The remaining notes are on the crystal's structure and ground state.", "In r²SCAN+rVV10, a gap as narrow as this crystal's is often half the real one, or less."]}, "run_times": {"this_property": ["r²SCAN single point, 2 runs (4 atoms): 6 s (64 k-points) and 9 s (256 k-points) on 4 vCPUs (AMD EPYC).", "r²SCAN single point with band energies, 3 runs (4 atoms, 150 k-points): from 7 s (bands at 3 k-points) to 12 s (bands at 90 k-points) on 4 vCPUs (AMD EPYC), summing to 27 s.", "r²SCAN+SOC single point with band energies, 6 runs (4 atoms, 150 k-points): from 16 s (bands at 4 k-points) to 28 s (bands at 39 k-points) on 4 vCPUs, summing to 2.0 min.", "r²SCAN+SOC single point with band energies (4 atoms, 150 k-points, bands at 64 k-points): 13 s on 16 vCPUs (AMD EPYC).", "Gaussian-process model of a hybrid's correction to the bands, 3 runs: 1 to 2 s each on 4 vCPUs (AMD EPYC), summing to 4 s.", "HSE06+SOC single point with band energies, 2 runs (4 atoms, 32 k-points, light settings): 72 s (bands at 20 k-points) and 73 s (bands at 28 k-points) on 16 vCPUs (AMD EPYC).", "BoltzTraP2, band interpolation and Boltzmann transport (4 atoms, 8 bands, 119 irreducible k-points): 9 s on 4 vCPUs (AMD EPYC).", "BoltzTraP2, band interpolation and search for valleys (4 atoms, 8 bands, 119 irreducible k-points): 8 s on 4 vCPUs (AMD EPYC).", "Together these used 54 vCPU-minutes."]}}